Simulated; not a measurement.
{"formula": "RbSbF6", "space_group": "R-3", "property": "surface energy and band edges", "of": {"face": "(1 1 -2 0)", "termination": "F, with F at 0.41 Å and F at 1.07 Å beneath it as cut"}, "method": {"name": "r²SCAN on a slab, with HSE06 for the band edges that are marked so", "program": "dft", "known_error": "In our tests on ten faces, ionisation energies were on average 0.4 eV off in HSE06 and 0.8 in r²SCAN, and up to 1.1 and 1.7 too low (MgO), and seven faces' affinities 0.3 and 0.4 eV off on average, and up to 0.9 and 1.2; the surface energy is untested."}, "notes": ["The band edges are the crystal's own, and leave out the face's states in the gap.", "The cut breaks 11.8 Rb–F (2.95 Å) bonds per nm², for the two new faces together.", "The slab is bare and stoichiometric. A learned potential (PET-OMat) chose its cut and starting positions, from which r²SCAN relaxed it, with its middle held. A reconstruction may have been missed.", "The values leave out spin–orbit coupling.", "The remaining notes are on the crystal's structure and ground state.", "The gap of a halide in r²SCAN is typically 25 to 35% too narrow, by our tests."], "caution": "Some of these results are doubtful; see the notes after them.", "structure": {"cell": {"a": 7.616, "c": 7.703}, "sites": [["Rb", "3a", 0, 0, 0], ["Sb", "3b", 0, 0, 0.5], ["F", "18f", 0.0585, 0.2236, 0.6454]], "relaxed_in": "r²SCAN", "starting_structure": "a calculated one from the Materials Project", "slab": {"atoms": 40, "thickness_A": 19.0, "surface_cell": {"a": 5.09, "b": 6.76, "gamma": 100.3}}}, "values": {"surface_energy_J_per_m2": 0.12, "ionisation_energy_eV": 10.35, "electron_affinity_eV": 4.07, "ionisation_energy_hse06_eV": 11.54, "electron_affinity_hse06_eV": 3.79, "gap_at_face_eV": 6.1, "filled_surface_states_above_valence_top_eV": 0.17, "tensile_surface_stress_averaged_over_directions_N_per_m": 0.1, "outer_atoms_move_out_from_slab_middle_A": {"F": 0.01}}, "ground_state": {"method": "r²SCAN", "program": "dft", "energy_above_hull_meV_per_atom": 0, "magnetic_order": "none"}, "notes_on_the_results": {"notes": ["The face is weakly bound and r²SCAN lacks long-range dispersion forces, so its surface energy may be too low.", "The gap is wider than any in our tests, so the band edges may be off by more than in those."]}, "run_times": {"this_property": ["The learned potential PET-OMat, first guess at the structure, which DFT may not use (8 atoms): 8 s on 4 vCPUs (AMD EPYC).", "The learned potential PET-OMat, screening and relaxations of candidate slabs, 3 runs (at most 128 atoms): from 1.7 min (1 face) to 4.9 min (14 faces) on 16 vCPUs, summing to 8.3 min.", "r²SCAN relaxation in a fixed cell, 6 runs (cell with vacuum, 5 steps): from 15 s (24 atoms, 12 k-points) to 53 s (64 atoms, 9 k-points) on 16 vCPUs (Intel Xeon), summing to 3.9 min.", "r²SCAN single point, 6 runs: from 11 s (8 atoms, 84 k-points) to 33 s (32 atoms, 6 k-points, cell with vacuum) on 4 vCPUs (Intel Xeon), summing to 1.9 min.", "r²SCAN single point, 6 runs (cell with vacuum): from 18 s (48 atoms, 9 k-points) to 67 s (64 atoms, 9 k-points) on 16 vCPUs (Intel Xeon), summing to 2.9 min.", "r²SCAN single point with band energies, 3 runs (cell with vacuum): from 51 s (40 atoms, 12 k-points, bands at 29 k-points) to 72 s (64 atoms, 9 k-points, bands at 20 k-points) on 16 vCPUs (Intel Xeon), summing to 3.1 min.", "r²SCAN single point with band energies (8 atoms, 54 k-points, bands at 1 k-point): 7 s on 4 vCPUs (Intel Xeon).", "HSE06 single point with band energies (8 atoms, 54 k-points, bands at 3 k-points): 9 s on 16 vCPUs (AMD EPYC).", "HSE06 single point, 3 runs (cell with vacuum): from 36 s (24 atoms, 6 k-points) to 67 s (32 atoms, 6 k-points) on 16 vCPUs (Intel Xeon), summing to 2.8 min.", "Together these used 5.8 vCPU-hours.", "These runs were for 3 cuts of its faces together."]}}